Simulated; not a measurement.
{"formula": "MnB4", "space_group": "Pnnm", "property": "relaxed structure and formation energy", "method": {"name": "r²SCAN", "program": "dft", "known_error": "On magnetic metals in our tests, it missed measured formation enthalpies by 0.08 eV per atom and volumes by 2% on average."}, "notes": ["A learned potential took the relaxation's first steps, and DFT finished it. No distortion of lower symmetry was looked for, except any that an order of spins or orbitals brings, so the crystal may be unstable against one.", "The hull is built from a list of measured and predicted phases of these elements, in the same method. Most of those were relaxed by a learned potential and then loosely by DFT, which in a few left the potential's cell as it was.", "In our tests the cohesive energies of 22 transition metals missed by 0.4 eV per atom on average, and a compound carries its elements' errors in proportion.", "The states at the Fermi level are averaged over about 0.1 eV.", "A label such as B1 counts that element's sites, in the structure's order.", "The formation energy is relative to antiferromagnetic δ-Mn (lower in r²SCAN than its usual form) and α-rhombohedral B.", "r²SCAN can give a metal moments that are too large, or that the real one lacks, and can choose the wrong order."], "structure": {"cell": {"a": 4.594, "b": 5.336, "c": 2.938}, "sites": [["Mn", "2a", 0, 0, 0], ["B", "4g", 0.1665, 0.3691, 0], ["B", "4g", 0.2345, 0.6835, 0]], "relaxed_in": "r²SCAN", "before_relaxation": {"source": "a calculated one from the Materials Project", "space_group": "Pnnm", "cell": {"a": 4.593, "b": 5.332, "c": 2.937}, "sites": [["Mn", "2a", 0, 0, 0], ["B", "4g", 0.1648, 0.3699, 0], ["B", "4g", 0.2363, 0.6844, 0]]}}, "values": {"formation_energy_eV_per_atom": -0.236, "energy_above_hull_meV_per_atom": 0, "cohesive_energy_eV_per_atom": 5.83, "band_gap_eV": 0.0, "states_at_fermi_level_per_eV_per_atom": 0.05, "unenhanced_sommerfeld_coefficient_mJ_per_K2_per_mol_of_atoms": 0.13, "density_g_per_cm3": 4.53, "volume_Å3_per_atom": 7.2, "magnetic_order": "antiferromagnetic", "kind_of_order_is_decided_in_this_method": true, "net_moment_μB_per_formula_unit": 0.0, "dimensions_of_bonding": 3, "is_polar": false, "nearest_neighbours_Å": {"B–B": 1.71, "Mn–B": 2.0}, "neighbours": {"Mn": "12 B at 2.00 to 2.23 Å", "B1": "5 B at 1.71 to 2.07 Å and 3 Mn (1 at 2.11 and 2 at 2.23 Å)", "B2": "4 B (1 at 1.71, 2 at 1.83 and 1 at 1.86 Å) and 3 Mn (1 at 2.00 and 2 at 2.15 Å)"}, "shortest_distances_of_other_pairs_Å": {"Mn–Mn": 2.94}, "lowest_mixture_of_other_formulas": [{"formula": "MnB2", "space_group": "P6/mmm", "share_of_atoms": 0.6, "formation_energy_eV_per_atom": -0.336, "structure_is_from": "the Materials Project"}, {"formula": "B", "share_of_atoms": 0.4}], "energy_above_that_mixture_meV_per_atom": -34}, "measured": ["Measured on MnB4 (monoclinic): density 4.45 g/cm³ (theoretical density from lattice).", "Measured on MnB4 (C2/m): density 4.45 g/cm³ (X-ray density).", "Measured on MnB4 (C2/m): volume 7.33 Å³/atom (diffraction)."], "notes_on_the_results": {"notes": ["Another structure of this formula, one from the Materials Project in space group Immm, lies 12 meV per atom above the crystal.", "The relaxed crystal is itself among the listed phases, one from the Materials Project, and the Materials Project or the COD lists a sample in its space group.", "Its electrons could fill whole bands, but these overlap the next by at least 1.59 eV."]}, "run_times": {"relaxation_and_ground_state": ["r²SCAN single point, 12 runs (10 atoms): from 7 s (588 k-points, light settings) to 53 s (540 k-points, spin-polarised, light settings) on 4 vCPUs (Intel Xeon), summing to 6.8 min.", "r²SCAN single point, 17 runs (spin-polarised): from 13 s (10 atoms, 540 k-points, light settings) to 61 s (40 atoms, 168 k-points, light settings) on 16 vCPUs, summing to 7.7 min.", "r²SCAN relaxation, 3 runs (spin-polarised): from 80 s (10 atoms, 540 k-points, 7 steps) to 2.2 min (20 atoms, 256 k-points, 8 steps) on 16 vCPUs, summing to 5.1 min.", "r²SCAN single point with band energies (10 atoms, 1,232 k-points, bands at 756 k-points, spin-polarised): 49 s on 16 vCPUs (AMD EPYC).", "Together these used 4.1 vCPU-hours."]}}